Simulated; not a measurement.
{"formula": "Cs2K3AuP2", "space_group": "P6_3/mmc", "property": "orbital make-up of the electronic states", "method": {"name": "r²SCAN+rVV10, with Löwdin's projections of the states", "program": "our DFT code", "known_error": "In our tests on 61 crystals, our DFT code and VASP agreed within 0.05 eV on a centre and 1 point on a share nine times in ten, but another choice of orbitals often changes a share by 10 to 60% of itself, and typically moves a centre by 0.1 eV, or by 0.3 for an early metal's d and 0.7 for a metal's p."}, "notes": ["Our DFT code projects the states on free atoms' orbitals, made orthogonal by Löwdin's method, and our own script averages over energy, so counts and shares are approximate.", "A shell's centre is the mean energy of the middle 80% of its filled states, over all its element's atoms, and its marks are the means around their 10% and 90% points. Its count includes its share of the bonds, so a formally empty shell has one too.", "Energies are from the valence-band top, and states are counted down to −12 eV, or −17 for Cs 5p, K 3p and P 3p. A shell may have gaps between its marks, so its centre is a mean and needn't be a level. Weight in a distant band can pull a mark far out, and the centre too.", "The shares of the highest filled and the lowest empty state are means over any states that are degenerate with them. Those within 0.3 eV can differ, since a flatter band nearby can outweigh that state.", "The empty d shell of Cs isn't projected on, so the other atoms' shares take in part of that weight.", "These states are calculated without spin–orbit coupling, which would split Au 5d and Cs 5p."], "caution": "Some of these results are doubtful; see the notes after them.", "structure": {"cell": {"a": 5.679, "c": 20.013}, "sites": [["Cs", "4f", "1/3", "2/3", 0.0496], ["K", "2c", "1/3", "2/3", 0.25], ["K", "4e", 0, 0, 0.1554], ["Au", "2d", "1/3", "2/3", 0.75], ["P", "4f", "1/3", "2/3", 0.6311]], "relaxed_in": "r²SCAN+rVV10", "starting_structure": "a calculated one, made by putting other elements into a structure from the Materials Project or the Crystallography Open Database and relaxing it with the learned potential PET-OMat"}, "values": {"filled_shells": {"Cs 5p": {"electrons_per_atom": 5.9, "centre_eV": -10.06, "lower_mark_eV": -10.6, "upper_mark_eV": -9.5}, "K 3p": {"electrons_per_atom": 6.0, "centre_eV": -15.25, "lower_mark_eV": -15.6, "upper_mark_eV": -15.0}, "Au 5d": {"electrons_per_atom": 9.7, "centre_eV": -4.21, "lower_mark_eV": -4.6, "upper_mark_eV": -3.4}, "P 3p": {"electrons_per_atom": 4.6, "centre_eV": -1.22, "lower_mark_eV": -3.8, "upper_mark_eV": -0.2}}, "shares_within_0.3_eV_of_the_valence_band_top_percent": {"P 3p": 80, "Au 5d": 9, "the rest": 11}, "shares_within_0.3_eV_of_the_conduction_band_bottom_percent": {"P 3p": 6, "Au 5d": 2, "the rest": 92}, "shares_of_the_highest_filled_state_percent": {"P 3p": 85, "Au 5d": 9, "the rest": 6}, "shares_of_the_lowest_empty_state_percent": {"Au 5d": 3, "the rest": 97}}, "ground_state": {"method": "r²SCAN+rVV10", "program": "our DFT code", "energy_above_hull_meV_per_atom": 0, "magnetic_order": "none"}, "notes_on_the_results": {"notes": ["The highest energy at which Cs 5p holds most of the states is −9.51 eV, with no empty range between that and the next filled states. The highest energy at which K 3p holds most of the states is −15.01 eV, and the next band begins 4.25 eV above that.", "The rest of the states lies in shells that aren't named, such as most elements' outer s, or in no orbital, as between the atoms. At the conduction-band bottom it is so large that the named shells are a poor description. Most metals' empty p shells aren't projected on, so their neighbours' counts and shares take in part of that weight.", "The remaining notes are on the crystal's structure and ground state.", "At its size, the gap in r²SCAN+rVV10 is typically 20 to 40% too narrow, by our tests, and can be under half the real one."]}, "run_times": {"this_property": ["Our DFT code, r²SCAN+rVV10 single point with density of states (16 atoms, 108 k-points, 363-point k-mesh for the density of states): 20 s on 16 vCPUs (AMD EPYC)."]}}